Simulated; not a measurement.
{"series": "Wet etching by H₃PO₄, with 3 further water molecules: M(NH₂)₂(NH₃)–NHM(NH₂)₂(NH₃)", "what_changes": "the element M", "about": "These values are gathered from the members' own records, and the series may have further members that aren't given here. A pair of members is compared in the methods that have both. The methods disagree on it if two put it in opposite orders, each by more than any stated margin, and it's otherwise too close to tell if one is within that margin. Signs are counted likewise. A percentage is null where the mean size is within the margin. Agreement between methods doesn't show that they're right.", "quantities": [{"quantity": "the free-energy barrier at 25 °C, in kJ/mol, as the largest rise from the separate reactants, their complex or an intermediate", "methods_and_checks": ["Each cluster is a free molecule, whose name gives the bond that breaks after a dash, or as atoms 1 and 2 of its SMILES, and one step's rate isn't a film's etch rate. The functionals' values are def2-TZVPD single points by PySCF 2.15.1, in SMD water unless another continuum is named, on B3LYP-D4's structures, which a learned potential proposed, and with B3LYP-D4's vibrations. Any CCSD(T) is Psi4 1.11's DLPNO, with MP2's correction to the basis limit and ωB97M-V's solvation. The separate reactants are the cluster alone, and the etchant with its waters, each at 1 mol/L but for water, which is pure. Every method's barrier is along the path whose top is the lowest found by ωB97M-V, though it may start from a minimum beside that path, and every method's highest free energy is on that same path, which needn't be the lowest by the other methods. These calculations missed their check against measurements. ωB97M-V's barriers are 13 kJ/mol (17%) off on average for molecules in water, and order 49 of 53 clearly different pairs rightly, but its differences are about as far off as the measured ones are large. Against films' etch rates it's 27 kJ/mol (30%) off for Si, Ge and their compounds, and 44 (54%) too low for metals' oxides. It orders only 24 of 35 clear pairs of films rightly, and wrongly makes nitride faster than silica in dilute HF, and Ge slower than Si in H₂O₂.", "A metal starts with at most four neighbours here, fewer than it has in many solids, and so may react far more easily than its film. Its levels include its uptake of water, which is taken to be fast, so they aren't like for like with a nonmetal's. It can take up only the case's own few waters, which it shares with any second metal, so it may still have too few."], "members": [{"member": "Al(NH₂)₂(NH₃)–NHAl(NH₂)₂(NH₃)", "note": "Binding first. The cluster's form has NH₂(Al) and NH₂(Al)(Al) in place of the named form's NH(Al)(Al) and NH₃(Al), since none was found that is clearly lower by ωB97M-V.", "ωB97M-V": 58.8, "PBE0-D3(BJ)": 50.7, "r²SCAN-D4": 59.5, "LC-ωPBE-D3(BJ)": 61.9, "ωB97M-V in C-PCM": 47.4}, {"member": "Ga(NH₂)₂(NH₃)–NHGa(NH₂)₂(NH₃)", "note": "Binding first. The cluster's form has NH₂(Ga) and NH₂(Ga)(Ga) in place of the named form's NH(Ga)(Ga) and NH₃(Ga), since none was found that is clearly lower by ωB97M-V.", "ωB97M-V": 42.0, "PBE0-D3(BJ)": 39.3, "r²SCAN-D4": 42.3, "LC-ωPBE-D3(BJ)": 41.6, "ωB97M-V in C-PCM": 38.7}], "agreement": {"margin": 4.0, "all methods": {"on_each_member's_sign": {"agree": 2, "disagree": 0}, "on_each_pair's_order": {"agree": 1, "disagree": 0}}, "PBE0-D3(BJ) against ωB97M-V": {"on_each_member's_sign": {"agree": 2, "disagree": 0}, "on_each_pair's_order": {"agree": 1, "disagree": 0}, "mean_difference": -5.4, "mean_absolute_difference_as_percent_of_the_mean_size": 10.7, "mean_absolute_difference_in_changes_between_members_as_percent_of_their_mean_size": 32.1}, "r²SCAN-D4 against ωB97M-V": {"on_each_member's_sign": {"agree": 2, "disagree": 0}, "on_each_pair's_order": {"agree": 1, "disagree": 0}, "mean_difference": 0.5, "mean_absolute_difference_as_percent_of_the_mean_size": 1.0, "mean_absolute_difference_in_changes_between_members_as_percent_of_their_mean_size": 2.4}, "LC-ωPBE-D3(BJ) against ωB97M-V": {"on_each_member's_sign": {"agree": 2, "disagree": 0}, "on_each_pair's_order": {"agree": 1, "disagree": 0}, "mean_difference": 1.35, "mean_absolute_difference_as_percent_of_the_mean_size": 3.5, "mean_absolute_difference_in_changes_between_members_as_percent_of_their_mean_size": 20.8}, "ωB97M-V in C-PCM against ωB97M-V": {"on_each_member's_sign": {"agree": 2, "disagree": 0}, "on_each_pair's_order": {"agree": 1, "disagree": 0}, "mean_difference": -7.35, "mean_absolute_difference_as_percent_of_the_mean_size": 14.6, "mean_absolute_difference_in_changes_between_members_as_percent_of_their_mean_size": 48.2}}}, {"quantity": "the path's highest free energy above the separate reactants at 25 °C, in kJ/mol", "methods_and_checks": ["Each cluster is a free molecule, whose name gives the bond that breaks after a dash, or as atoms 1 and 2 of its SMILES, and one step's rate isn't a film's etch rate. The functionals' values are def2-TZVPD single points by PySCF 2.15.1, in SMD water unless another continuum is named, on B3LYP-D4's structures, which a learned potential proposed, and with B3LYP-D4's vibrations. Any CCSD(T) is Psi4 1.11's DLPNO, with MP2's correction to the basis limit and ωB97M-V's solvation. The separate reactants are the cluster alone, and the etchant with its waters, each at 1 mol/L but for water, which is pure. Every method's barrier is along the path whose top is the lowest found by ωB97M-V, though it may start from a minimum beside that path, and every method's highest free energy is on that same path, which needn't be the lowest by the other methods. These calculations missed their check against measurements. ωB97M-V's barriers are 13 kJ/mol (17%) off on average for molecules in water, and order 49 of 53 clearly different pairs rightly, but its differences are about as far off as the measured ones are large. Against films' etch rates it's 27 kJ/mol (30%) off for Si, Ge and their compounds, and 44 (54%) too low for metals' oxides. It orders only 24 of 35 clear pairs of films rightly, and wrongly makes nitride faster than silica in dilute HF, and Ge slower than Si in H₂O₂.", "A metal starts with at most four neighbours here, fewer than it has in many solids, and so may react far more easily than its film. Its levels include its uptake of water, which is taken to be fast, so they aren't like for like with a nonmetal's. It can take up only the case's own few waters, which it shares with any second metal, so it may still have too few."], "members": [{"member": "Al(NH₂)₂(NH₃)–NHAl(NH₂)₂(NH₃)", "ωB97M-V": -323.2, "PBE0-D3(BJ)": -316.2, "r²SCAN-D4": -332.0, "LC-ωPBE-D3(BJ)": -338.0, "ωB97M-V in C-PCM": -284.0}, {"member": "Ga(NH₂)₂(NH₃)–NHGa(NH₂)₂(NH₃)", "ωB97M-V": -235.2, "PBE0-D3(BJ)": -223.7, "r²SCAN-D4": -248.6, "LC-ωPBE-D3(BJ)": -236.2, "ωB97M-V in C-PCM": -195.1}], "agreement": {"margin": 4.0, "all methods": {"on_each_member's_sign": {"agree": 2, "disagree": 0}, "on_each_pair's_order": {"agree": 1, "disagree": 0}}, "PBE0-D3(BJ) against ωB97M-V": {"on_each_member's_sign": {"agree": 2, "disagree": 0}, "on_each_pair's_order": {"agree": 1, "disagree": 0}, "mean_difference": 9.25, "mean_absolute_difference_as_percent_of_the_mean_size": 3.3, "mean_absolute_difference_in_changes_between_members_as_percent_of_their_mean_size": 5.1}, "r²SCAN-D4 against ωB97M-V": {"on_each_member's_sign": {"agree": 2, "disagree": 0}, "on_each_pair's_order": {"agree": 1, "disagree": 0}, "mean_difference": -11.1, "mean_absolute_difference_as_percent_of_the_mean_size": 4.0, "mean_absolute_difference_in_changes_between_members_as_percent_of_their_mean_size": 5.2}, "LC-ωPBE-D3(BJ) against ωB97M-V": {"on_each_member's_sign": {"agree": 2, "disagree": 0}, "on_each_pair's_order": {"agree": 1, "disagree": 0}, "mean_difference": -7.9, "mean_absolute_difference_as_percent_of_the_mean_size": 2.8, "mean_absolute_difference_in_changes_between_members_as_percent_of_their_mean_size": 15.7}, "ωB97M-V in C-PCM against ωB97M-V": {"on_each_member's_sign": {"agree": 2, "disagree": 0}, "on_each_pair's_order": {"agree": 1, "disagree": 0}, "mean_difference": 39.6, "mean_absolute_difference_as_percent_of_the_mean_size": 14.2, "mean_absolute_difference_in_changes_between_members_as_percent_of_their_mean_size": 1.0}}}, {"quantity": "the free energy of the whole reaction with the neutral reagent, between separate molecules with no explicit water at 25 °C, in kJ/mol", "methods_and_checks": ["Each cluster is a free molecule, whose name gives the bond that breaks after a dash, or as atoms 1 and 2 of its SMILES, and one step's rate isn't a film's etch rate. The functionals' values are def2-TZVPD single points by PySCF 2.15.1, in SMD water unless another continuum is named, on B3LYP-D4's structures, which a learned potential proposed, and with B3LYP-D4's vibrations. Any CCSD(T) is Psi4 1.11's DLPNO, with MP2's correction to the basis limit and ωB97M-V's solvation. The separate reactants are the cluster alone, and the etchant with its waters, each at 1 mol/L but for water, which is pure.", "Against eight measured equilibria, ωB97M-V's net reactions are 28 kJ/mol (109%) too favourable for the four in which HF replaces a borate's OH, and 6 (47%) off on average for the rest."], "members": [{"member": "Al(NH₂)₂(NH₃)–NHAl(NH₂)₂(NH₃)", "note": "The form of [NH2][Al]([NH2])(<-[NH3])[NH][Al]([NH2])([NH2])<-[NH3] that is used has NH₂(Al) and NH₂(Al)(Al) in place of the named form's NH(Al)(Al) and NH₃(Al), since none was found that is clearly lower by ωB97M-V. The form of [NH2][Al]([NH2])(<-[NH3])[O]P(=O)(O)O that is used has NH₃(Al) and O(P) in place of the named form's NH₂(Al) and OH(P), since none was found that is clearly lower by ωB97M-V.", "ωB97M-V": -157.6, "PBE0-D3(BJ)": -154.2, "r²SCAN-D4": -158.4, "LC-ωPBE-D3(BJ)": -161.6, "CCSD(T)": -160.7, "ωB97M-V in C-PCM": -138.7}, {"member": "Ga(NH₂)₂(NH₃)–NHGa(NH₂)₂(NH₃)", "note": "The form of [NH2][Ga]([NH2])(<-[NH3])[NH][Ga]([NH2])([NH2])<-[NH3] that is used has NH₂(Ga) and NH₂(Ga)(Ga) in place of the named form's NH(Ga)(Ga) and NH₃(Ga), since none was found that is clearly lower by ωB97M-V. The form of [NH2][Ga]([NH2])(<-[NH3])[O]P(=O)(O)O that is used has NH₃(Ga) and O(P) in place of the named form's NH₂(Ga) and OH(P), since none was found that is clearly lower by ωB97M-V.", "ωB97M-V": -130.7, "PBE0-D3(BJ)": -127.7, "r²SCAN-D4": -130.7, "LC-ωPBE-D3(BJ)": -133.7, "CCSD(T)": -128.7, "ωB97M-V in C-PCM": -111.4}], "agreement": {"margin": 4.0, "all methods": {"on_each_member's_sign": {"agree": 2, "disagree": 0}, "on_each_pair's_order": {"agree": 1, "disagree": 0}}, "PBE0-D3(BJ) against ωB97M-V": {"on_each_member's_sign": {"agree": 2, "disagree": 0}, "on_each_pair's_order": {"agree": 1, "disagree": 0}, "mean_difference": 3.2, "mean_absolute_difference_as_percent_of_the_mean_size": 2.2, "mean_absolute_difference_in_changes_between_members_as_percent_of_their_mean_size": 1.5}, "r²SCAN-D4 against ωB97M-V": {"on_each_member's_sign": {"agree": 2, "disagree": 0}, "on_each_pair's_order": {"agree": 1, "disagree": 0}, "mean_difference": -0.4, "mean_absolute_difference_as_percent_of_the_mean_size": 0.3, "mean_absolute_difference_in_changes_between_members_as_percent_of_their_mean_size": 3.0}, "LC-ωPBE-D3(BJ) against ωB97M-V": {"on_each_member's_sign": {"agree": 2, "disagree": 0}, "on_each_pair's_order": {"agree": 1, "disagree": 0}, "mean_difference": -3.5, "mean_absolute_difference_as_percent_of_the_mean_size": 2.4, "mean_absolute_difference_in_changes_between_members_as_percent_of_their_mean_size": 3.7}, "CCSD(T) against ωB97M-V": {"on_each_member's_sign": {"agree": 2, "disagree": 0}, "on_each_pair's_order": {"agree": 1, "disagree": 0}, "mean_difference": -0.55, "mean_absolute_difference_as_percent_of_the_mean_size": 1.8, "mean_absolute_difference_in_changes_between_members_as_percent_of_their_mean_size": 19.0}, "ωB97M-V in C-PCM against ωB97M-V": {"on_each_member's_sign": {"agree": 2, "disagree": 0}, "on_each_pair's_order": {"agree": 1, "disagree": 0}, "mean_difference": 19.1, "mean_absolute_difference_as_percent_of_the_mean_size": 13.3, "mean_absolute_difference_in_changes_between_members_as_percent_of_their_mean_size": 1.5}}}]}